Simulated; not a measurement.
{"formula": "La3Ni", "space_group": "Pnma", "property": "core-level shift in X-ray photoemission", "of": {"line": "Ni 2p", "reference": "NiAl, in space group 221"}, "method": {"name": "r²SCAN without spin–orbit coupling, with a core electron lifted to the Fermi level on one atom in a supercell of 64 atoms, and the valence electrons relaxed (ΔSCF). Our own script subtracts the reference crystal's result", "program": "VASP 6.6.1", "known_error": "Our only tests on magnets were ten lines of Fe, Co, Ni, NiO, Co₃Sn₂S₂, CuBi₂O₄ and VN (to which r²SCAN gives moments), of which divalent Cu's lay 1.5 eV below the measured one, and the others from 0.7 below to 0.4 above, while in ionic oxides without moments most lines were about 1 eV too high."}, "notes": ["The spins were started in the crystal's ferromagnetic order. The reference, NiAl, is calculated with no moments allowed, so any shift includes what the moments themselves do.", "A positive shift is a higher binding energy than the reference's. The initial-state part is from the level's depth in the ground state, and the screening part is positive where the hole is screened less well than in the reference. Satellites, vibrations and surfaces are left out.", "The level's depth is from the crystal's own cell, and the screening part from two runs of the supercell with the same settings, with the hole and without. There the hole's atom is a species of its own, and the others may have softer PAW files.", "The reference was calculated at its measured structure."], "caution": "The crystal's structure or ground state is in some doubt; see the notes after the results.", "values": {"binding_energy_from_the_fermi_level_eV": 852.61, "binding_energy_shift_eV": -0.19, "initial_state_part_eV": -0.09, "screening_part_eV": -0.1, "counted_from": "the Fermi level", "reference_counted_from": "the Fermi level"}, "structure": {"cell": {"a": 7.104, "b": 10.273, "c": 6.686}, "sites": [["La", "4c", 0.0429, 0.25, 0.1433], ["La", "8d", 0.1615, 0.0695, 0.6754], ["Ni", "4c", 0.379, 0.25, 0.9331]], "relaxed_in": "r²SCAN", "starting_structure": "a calculated one from the Materials Project"}, "ground_state": {"method": "r²SCAN", "program": "our DFT code", "energy_above_hull_meV_per_atom": 0, "magnetic_order": "ferromagnetic", "kind_of_order_is_decided_in_this_method": false}, "notes_on_the_results": {"notes": ["The remaining notes are on the crystal's structure and ground state.", "The magnetic order is undecided, since the lowest states are too close to rank with confidence. DFT often gives a metal weak moments that the real one lacks, so this one's may not be real."]}, "run_times": {"this_property": ["VASP, r²SCAN ground state with its core levels, 2 runs: 33 s (2 atoms, 8,788 k-points) and 4.2 h (16 atoms, 200 k-points, spin-polarised) on 16 vCPUs.", "VASP, r²SCAN ΔSCF core-level binding energy from a ground state and a core-hole run, 2 runs: 3.7 min (32 atoms, 4×4×4 k-mesh) and 15 h (64 atoms, 16 k-points, spin-polarised) on 16 vCPUs (AMD EPYC).", "Together these used 315 vCPU-hours.", "Its runs, timed or not, include those on its reference."]}}